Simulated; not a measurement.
{"formula": "WPtAu", "space_group": "P4/nmm", "property": "electric field gradients and quadrupole couplings", "method": {"name": "r²SCAN", "program": "dft", "known_error": "These runs use's own PAW data, which differ from the ground state's."}, "notes": ["The gradients are for atoms at rest. Vzz is the tensor's principal value of largest size. A coupling is the size of eQVzz/h, for the isotope's tabulated quadrupole moment Q (Stone, IAEA, INDC(NDS)-0833, 2021).", "Spin–orbit coupling is left out, which can move the gradients at and beside W, Pt and Au. In our tests it moved some heavy elements' by next to nothing, and Bi's in Bi₂Se₃ by over half.", "We haven't compared a gradient at W and Pt with measurement, so the known error doesn't cover it."], "caution": "Some of these results are doubtful; see the notes after them.", "values": {"sites": {"W": {"Vzz_1e21_V_per_m2": -3.42, "asymmetry": 0.0}, "Pt": {"Vzz_1e21_V_per_m2": 1.24, "asymmetry": 0.0}, "Au": {"Vzz_1e21_V_per_m2": 6.81, "asymmetry": 0.0, "Vzz_axis": "along c", "isotope": "197Au", "quadrupole_coupling_size_MHz": 90.1, "highest_NQR_line_MHz": 45.1}}}, "structure": {"origin_choice": 2, "cell": {"a": 2.789, "c": 12.497}, "sites": [["W", "2c", 0.25, 0.25, 0.0863], ["Pt", "2c", 0.25, 0.25, 0.7653], ["Au", "2c", 0.25, 0.25, 0.4105]], "relaxed_in": "r²SCAN", "starting_structure": "a calculated one from the Alexandria database"}, "ground_state": {"method": "r²SCAN", "program": "dft", "energy_above_hull_meV_per_atom": 59, "magnetic_order": "none"}, "notes_on_the_results": {"notes": ["By Löwdin's projections in the DFT code, Au's d orbitals hold 9.75 electrons, and dxy + dx²−y² − (dxz + dyz)/2 − dz² is 0.00, with z along the axis of Vzz. These counts move charge from anions to cations, so they compare only between sites with like neighbours, and to about 0.03 electron. A positive imbalance makes Vzz more positive, but uneven p orbitals, which aren't counted, often outweigh it.", "The gradient at Pt is what is left of large parts that cancel.", "The gradient at Au is less sure than the known error says. Those of linear gold(I) were 11 to 38% too small, and those of square-planar gold(III) up to 1.9 mm/s off, most of all where the measured one is near zero.", "At W and Pt, a coarser mesh of k-points may change the gradient by up to a quarter, or by 0.04 × 10²¹ V/m² where it is small."]}, "run_times": {"this_property": ["r²SCAN single point with electric field gradients (6 atoms, 4,096 k-points): 81 s on 4 vCPUs (Intel Xeon).", "r²SCAN single point with electric field gradients on a coarser k-mesh as a check (6 atoms, 1,944 k-points): 51 s on 4 vCPUs (Intel Xeon).", "r²SCAN single point (6 atoms, 900 k-points): 16 s on 4 vCPUs (AMD EPYC).", "Together these used 9.9 vCPU-minutes."]}}